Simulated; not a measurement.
{"material": "amorphous Ga₀.₉Al₀.₁O₁.₅ on Si", "family": "amorphous insulators on silicon, germanium and other cubic channels", "design": {"channel": "Si", "host": "Ga", "guest": "Al", "share": 0.1, "nitrogen": 0}, "what": "one periodic stack of amorphous Ga₀.₉Al₀.₁O₁.₅ and Si(001), with two interfaces", "formula": "Al5Ga49O97Si88", "method": "A stack is periodic, with two abrupt interfaces on Si(001), and has no native oxide, interlayer, hydrogen or fixed charge. The insulator has just enough extra anions to take the electrons of the faces' cut bonds. The insulator was melted and quenched between the faces by the learned potential PET-MAD, with every mass set to 25 u, under restraints that keep the channel whole, its back bonds free of anions, the anions apart and the film unpolarised. Then r²SCAN relaxed it for up to about eight steps at one k-point, with the channel's inner planes held, and lined up the two sides by the potentials at their atoms. The insulator's edges are medians over 6 cells of the glass alone, which PET-MAD quenched and r²SCAN relaxed. They are from PBE0 with 1/ε∞ of exact exchange, in one snapshot of PET-MAD's zero-point and 300 K vibrations. The channel's edges are HSE06's at r²SCAN's lattice, with the valence edge raised as spin–orbit coupling raises r²SCAN's. The code is our DFT code, but for the channel's lattice and spin–orbit shift and the glass's ε∞, which are VASP's.", "check_against_measurements": {"summary": "This method failed its check, against internal photoemission from one group on 12 channels and photoemission from seven groups on silicon. Between channels, a change in the insulator's conduction edge over the channel's valence edge was 0.68 eV off (root mean square), where 0.5 was allowed and predicting no change gives 0.70. A change of insulator was 0.69 eV off for electrons, against 0.64, and 0.87 for holes, against 0.92. Without silica, both were about twice as far off as predicting no change. Against internal photoemission, the conduction edges of insulators other than silica lay 0.5 eV too low on silicon, on average, and 0.5 eV too high on germanium. Barriers for holes were 0.7 eV too high on average, and Al₂O₃'s and HfO₂'s on silicon 0.9 to 2.3 eV too high. Nine of the alloy channels weren't compared, SiGe among them. The channel's gap, which the barrier for electrons subtracts, is unchecked, as are the density, the permittivity and the bonds.", "properties": {}}, "caveats": ["The potential feels no long-range field, and it sets where the ions near the interface end up, and so the interface's dipole. Melting eight pairs again in r²SCAN moved their mean barriers by up to 0.7 eV, and the standard errors leave that out.", "A stack has a gap if r²SCAN gives it over 0.3 eV at its one k-point. The others are averaged in, and the mean is unsound if they are the majority.", "By our own rule, a cell is partly crystallised if its cations' strongest Bragg peak is over half a perfect crystal's. Glassy ones have 0.15 to 0.4 of it, and some lie between.", "The hybrid's gaps of these glasses can miss those of real films by about 2 eV either way. Silica's is 9.9 eV against a measured 8.9 (Afanas'ev and Stesmans, 2000)."], "this_stack": {"electron_barrier_ev": null, "hole_barrier_ev": null, "r2scan_gap_at_one_k_point_ev": 0.064}, "mean_of_all_stacks": {"electron_barrier_ev": null, "hole_barrier_ev": null, "percent_with_a_gap": 0.0}, "partly_crystallised": false, "strongest_bragg_peak_of_the_cations": 0.154, "mean_atom_of_the_channel_faces": {"bonds_to_insulator_anions": 2.0, "bonds_to_insulator_cations": 0.0, "bonds_along_the_face": 0.0, "share_with_under_four_bonds": 0.0}, "largest_force_left_ev_angstrom": 0.048, "quench_ps": 14.4, "structure_from_learned_potential": {"lattice_angstrom": [[10.88, 0.0, 0.0], [0.0, 10.88, 0.0], [0.0, 0.0, 32.438]], "sites_fractional": [["Si", 0.9807, 0.9731, 0.4171], ["Si", 0.2692, 0.2636, 0.4272], ["Si", 0.0278, 0.5254, 0.4248], ["Si", 0.2265, 0.7416, 0.4186], ["Si", 0.5381, 0.0193, 0.4192], ["Si", 0.7328, 0.2359, 0.4188], ["Si", 0.4765, 0.4728, 0.4214], ["Si", 0.7715, 0.7711, 0.4233], ["Si", 0.127, 0.3728, 0.3827], ["Si", 0.3755, 0.1215, 0.3819], ["Si", 0.119, 0.8703, 0.3737], ["Si", 0.3747, 0.6256, 0.3804], ["Si", 0.6197, 0.3729, 0.3772], ["Si", 0.8754, 0.1242, 0.3779], ["Si", 0.6343, 0.8736, 0.3768], ["Si", 0.8763, 0.6225, 0.3813], ["Si", 0.0023, 0.2519, 0.3377], ["Si", 0.2508, 0.0009, 0.3368], ["Si", 0.994, 0.7436, 0.3346], ["Si", 0.2492, 0.4991, 0.3375], ["Si", 0.4956, 0.2462, 0.3361], ["Si", 0.7529, 0.0014, 0.3346], ["Si", 0.5004, 0.7493, 0.3371], ["Si", 0.7496, 0.5003, 0.3375], ["Si", 0.125, 0.125, 0.2935], ["Si", 0.375, 0.375, 0.2935], ["Si", 0.125, 0.625, 0.2935], ["Si", 0.375, 0.875, 0.2935], ["Si", 0.625, 0.125, 0.2935], ["Si", 0.875, 0.375, 0.2935], ["Si", 0.625, 0.625, 0.2935], ["Si", 0.875, 0.875, 0.2935], ["Si", 0.0, 0.0, 0.2516], ["Si", 0.25, 0.25, 0.2516], ["Si", 0.0, 0.5, 0.2516], ["Si", 0.25, 0.75, 0.2516], ["Si", 0.5, 0.0, 0.2516], ["Si", 0.75, 0.25, 0.2516], ["Si", 0.5, 0.5, 0.2516], ["Si", 0.75, 0.75, 0.2516], ["Si", 0.125, 0.375, 0.2096], ["Si", 0.375, 0.125, 0.2096], ["Si", 0.125, 0.875, 0.2096], ["Si", 0.375, 0.625, 0.2096], ["Si", 0.625, 0.375, 0.2096], ["Si", 0.875, 0.125, 0.2096], ["Si", 0.625, 0.875, 0.2096], ["Si", 0.875, 0.625, 0.2096], ["Si", 0.0, 0.25, 0.1677], ["Si", 0.25, 0.0, 0.1677], ["Si", 0.0, 0.75, 0.1677], ["Si", 0.25, 0.5, 0.1677], ["Si", 0.5, 0.25, 0.1677], ["Si", 0.75, 0.0, 0.1677], ["Si", 0.5, 0.75, 0.1677], ["Si", 0.75, 0.5, 0.1677], ["Si", 0.125, 0.125, 0.1258], ["Si", 0.375, 0.375, 0.1258], ["Si", 0.125, 0.625, 0.1258], ["Si", 0.375, 0.875, 0.1258], ["Si", 0.625, 0.125, 0.1258], ["Si", 0.875, 0.375, 0.1258], ["Si", 0.625, 0.625, 0.1258], ["Si", 0.875, 0.875, 0.1258], ["Si", 0.0055, 0.9961, 0.084], ["Si", 0.2478, 0.253, 0.0841], ["Si", 0.003, 0.4976, 0.082], ["Si", 0.2545, 0.7461, 0.0811], ["Si", 0.5012, 0.998, 0.0826], ["Si", 0.7505, 0.2498, 0.0825], ["Si", 0.5025, 0.4971, 0.0814], ["Si", 0.7523, 0.7478, 0.0829], ["Si", 0.1268, 0.3726, 0.0385], ["Si", 0.3739, 0.1289, 0.0435], ["Si", 0.1308, 0.8745, 0.0395], ["Si", 0.3766, 0.6179, 0.0367], ["Si", 0.6305, 0.3726, 0.0374], ["Si", 0.882, 0.124, 0.0433], ["Si", 0.6272, 0.8728, 0.04], ["Si", 0.879, 0.6214, 0.0398], ["Si", 0.0147, 0.2294, 0.997], ["Si", 0.2309, 0.0315, 0.0], ["Si", 0.9863, 0.766, 0.9982], ["Si", 0.2729, 0.4668, 0.9925], ["Si", 0.4818, 0.2598, 0.9982], ["Si", 0.7827, 0.9778, 0.002], ["Si", 0.528, 0.7243, 0.997], ["Si", 0.7406, 0.518, 0.9942], ["Ga", 0.5018, 0.0421, 0.8541], ["O", 0.2588, 0.3131, 0.6391], ["O", 0.2579, 0.9541, 0.7478], ["Ga", 0.2974, 0.996, 0.6925], ["Ga", 0.1714, 0.5975, 0.5887], ["O", 0.3731, 0.3705, 0.4358], ["Al", 0.4117, 0.5217, 0.8394], ["Al", 0.4156, 0.2643, 0.734], ["O", 0.3263, 0.0129, 0.5168], ["Al", 0.6759, 0.2315, 0.592], ["O", 0.4623, 0.7389, 0.5148], ["Ga", 0.548, 0.0957, 0.6857], ["O", 0.7396, 0.2111, 0.8033], ["O", 0.7609, 0.6171, 0.6108], ["Al", 0.5173, 0.7911, 0.7011], ["Ga", 0.729, 0.4825, 0.5751], ["O", 0.8757, 0.876, 0.4333], ["O", 0.2784, 0.7867, 0.8072], ["Ga", 0.3935, 0.8729, 0.4887], ["O", 0.4205, 0.8907, 0.878], ["O", 0.2242, 0.213, 0.4724], ["O", 0.7322, 0.2597, 0.9014], ["O", 0.132, 0.3765, 0.7248], ["Ga", 0.0425, 0.7707, 0.9009], ["O", 0.1611, 0.653, 0.7258], ["Ga", 0.2061, 0.159, 0.6186], ["O", 0.3803, 0.147, 0.6983], ["O", 0.8794, 0.8683, 0.991], ["Ga", 0.0192, 0.6049, 0.6929], ["Ga", 0.1719, 0.4885, 0.8953], ["Ga", 0.868, 0.3658, 0.9166], ["O", 0.5274, 0.1852, 0.958], ["O", 0.9848, 0.4881, 0.471], ["O", 0.7939, 0.4816, 0.9497], ["Ga", 0.356, 0.2576, 0.8412], ["Ga", 0.9082, 0.1586, 0.8102], ["O", 0.9153, 0.0893, 0.8599], ["O", 0.0249, 0.7493, 0.5124], ["Ga", 0.7763, 0.6663, 0.7083], ["O", 0.9971, 0.8815, 0.6091], ["O", 0.7453, 0.3552, 0.6223], ["O", 0.955, 0.2795, 0.9556], ["Ga", 0.6679, 0.308, 0.849], ["Ga", 0.117, 0.3198, 0.549], ["Ga", 0.9664, 0.3952, 0.7458], ["Ga", 0.3307, 0.8644, 0.6089], ["O", 0.9076, 0.8239, 0.8723], ["O", 0.1592, 0.0656, 0.6648], ["O", 0.2761, 0.2595, 0.5622], ["O", 0.9766, 0.4478, 0.6651], ["O", 0.7612, 0.8479, 0.605], ["O", 0.7125, 0.3244, 0.5473], ["O", 0.259, 0.84, 0.6615], ["Ga", 0.9909, 0.5882, 0.5195], ["O", 0.876, 0.0163, 0.6696], ["O", 0.06, 0.2138, 0.5961], ["O", 0.017, 0.4248, 0.8839], ["O", 0.8491, 0.6123, 0.8198], ["Ga", 0.0899, 0.929, 0.7616], ["Ga", 0.5189, 0.7563, 0.8997], ["O", 0.3808, 0.3639, 0.984], ["Al", 0.8918, 0.7333, 0.6148], ["Ga", 0.5993, 0.6428, 0.4943], ["Ga", 0.1427, 0.3988, 0.6672], ["O", 0.9064, 0.7095, 0.6697], ["O", 0.7883, 0.8042, 0.7453], ["O", 0.3075, 0.4088, 0.863], ["Ga", 0.956, 0.4669, 0.8313], ["O", 0.0763, 0.0097, 0.5407], ["Ga", 0.1688, 0.0622, 0.4926], ["O", 0.5219, 0.8039, 0.7551], ["O", 0.1424, 0.6479, 0.8722], ["O", 0.7041, 0.0348, 0.7342], ["O", 0.8459, 0.5084, 0.5332], ["Ga", 0.4448, 0.6442, 0.5626], ["Ga", 0.7219, 0.2084, 0.7474], ["Ga", 0.7717, 0.005, 0.6252], ["O", 0.7611, 0.8973, 0.8165], ["O", 0.5688, 0.4713, 0.8374], ["O", 0.7585, 0.0353, 0.9574], ["O", 0.2184, 0.5046, 0.9482], ["O", 0.5052, 0.4408, 0.6334], ["O", 0.6315, 0.1311, 0.4321], ["Ga", 0.2679, 0.6809, 0.6826], ["O", 0.0331, 0.7215, 0.9534], ["Ga", 0.3861, 0.8861, 0.7804], ["Ga", 0.3899, 0.3691, 0.6003], ["O", 0.8382, 0.3008, 0.7185], ["O", 0.4769, 0.7646, 0.6045], ["Ga", 0.652, 0.9092, 0.7737], ["O", 0.3287, 0.0362, 0.6024], ["Ga", 0.8018, 0.4048, 0.6722], ["O", 0.2651, 0.8256, 0.4579], ["O", 0.1334, 0.6312, 0.4325], ["O", 0.0435, 0.7931, 0.7929], ["Ga", 0.1657, 0.6627, 0.7866], ["Ga", 0.3878, 0.1279, 0.5549], ["Ga", 0.035, 0.9506, 0.6588], ["O", 0.0101, 0.6586, 0.5879], ["O", 0.6541, 0.7596, 0.6767], ["O", 0.1132, 0.4855, 0.5478], ["O", 0.4687, 0.9389, 0.6858], ["O", 0.3273, 0.5542, 0.7931], ["O", 0.1755, 0.8764, 0.8889], ["O", 0.3891, 0.4171, 0.7191], ["O", 0.5741, 0.2367, 0.7229], ["O", 0.2325, 0.7683, 0.575], ["O", 0.3337, 0.5288, 0.5792], ["Ga", 0.7059, 0.5741, 0.8518], ["Ga", 0.0725, 0.8341, 0.5571], ["O", 0.3325, 0.2788, 0.7828], ["O", 0.6397, 0.1094, 0.6384], ["Ga", 0.8624, 0.9524, 0.7238], ["O", 0.3268, 0.1035, 0.8639], ["O", 0.5211, 0.219, 0.848], ["O", 0.9581, 0.0445, 0.7674], ["O", 0.802, 0.1105, 0.5812], ["O", 0.5393, 0.5218, 0.4629], ["O", 0.0565, 0.0295, 0.4545], ["Ga", 0.2498, 0.429, 0.7649], ["O", 0.7912, 0.303, 0.4578], ["O", 0.514, 0.9477, 0.4617], ["O", 0.6449, 0.0167, 0.8853], ["O", 0.633, 0.6211, 0.9866], ["O", 0.4818, 0.7761, 0.9531], ["Ga", 0.8846, 0.7757, 0.8145], ["O", 0.9068, 0.5563, 0.7338], ["O", 0.0261, 0.885, 0.7113], ["O", 0.3048, 0.9962, 0.9587], ["O", 0.5032, 0.2308, 0.5804], ["O", 0.5988, 0.5799, 0.5494], ["O", 0.9779, 0.2541, 0.5225], ["O", 0.6821, 0.5163, 0.6968], ["O", 0.0922, 0.5098, 0.7947], ["O", 0.1792, 0.5698, 0.65], ["O", 0.4028, 0.6482, 0.8734], ["Ga", 0.6595, 0.1348, 0.9292], ["Ga", 0.2783, 0.7608, 0.8637], ["Ga", 0.2908, 0.9896, 0.9047], ["Ga", 0.8047, 0.967, 0.8682], ["Ga", 0.508, 0.4947, 0.6856], ["O", 0.7969, 0.4274, 0.859], ["O", 0.5067, 0.9918, 0.7993], ["O", 0.1212, 0.1263, 0.9859], ["O", 0.4316, 0.6563, 0.6908], ["Ga", 0.8394, 0.3536, 0.5074], ["O", 0.7174, 0.7231, 0.4669], ["Ga", 0.9586, 0.1229, 0.5598], ["O", 0.9632, 0.3182, 0.7972], ["O", 0.6609, 0.7135, 0.8764], ["Ga", 0.641, 0.7352, 0.6196]]}, "structure_after_r2scan": {"lattice_angstrom": [[10.88, 0.0, 0.0], [0.0, 10.88, 0.0], [0.0, 0.0, 32.438]], "sites_fractional": [["Si", 0.9768, 0.9739, 0.4175], ["Si", 0.267, 0.2648, 0.4263], ["Si", 0.0256, 0.5289, 0.4254], ["Si", 0.2241, 0.7448, 0.4187], ["Si", 0.5346, 0.0217, 0.42], ["Si", 0.7304, 0.2379, 0.4193], ["Si", 0.4735, 0.4747, 0.4211], ["Si", 0.7662, 0.7726, 0.4236], ["Si", 0.1239, 0.3747, 0.3827], ["Si", 0.3736, 0.1226, 0.3816], ["Si", 0.1169, 0.8732, 0.3736], ["Si", 0.3727, 0.6278, 0.3801], ["Si", 0.6185, 0.3752, 0.3772], ["Si", 0.8736, 0.1264, 0.3781], ["Si", 0.6296, 0.8749, 0.3771], ["Si", 0.8729, 0.6238, 0.3817], ["Si", 0.0016, 0.2518, 0.3376], ["Si", 0.2505, 0.0011, 0.3367], ["Si", 0.9931, 0.7437, 0.3354], ["Si", 0.2481, 0.4992, 0.338], ["Si", 0.4957, 0.2464, 0.3365], ["Si", 0.7518, 0.0011, 0.3355], ["Si", 0.4997, 0.7492, 0.337], ["Si", 0.7493, 0.5004, 0.3374], ["Si", 0.125, 0.125, 0.2935], ["Si", 0.375, 0.375, 0.2935], ["Si", 0.125, 0.625, 0.2935], ["Si", 0.375, 0.875, 0.2935], ["Si", 0.625, 0.125, 0.2935], ["Si", 0.875, 0.375, 0.2935], ["Si", 0.625, 0.625, 0.2935], ["Si", 0.875, 0.875, 0.2935], ["Si", 0.0, 0.0, 0.2516], ["Si", 0.25, 0.25, 0.2516], ["Si", 0.0, 0.5, 0.2516], ["Si", 0.25, 0.75, 0.2516], ["Si", 0.5, 0.0, 0.2516], ["Si", 0.75, 0.25, 0.2516], ["Si", 0.5, 0.5, 0.2516], ["Si", 0.75, 0.75, 0.2516], ["Si", 0.125, 0.375, 0.2096], ["Si", 0.375, 0.125, 0.2096], ["Si", 0.125, 0.875, 0.2096], ["Si", 0.375, 0.625, 0.2096], ["Si", 0.625, 0.375, 0.2096], ["Si", 0.875, 0.125, 0.2096], ["Si", 0.625, 0.875, 0.2096], ["Si", 0.875, 0.625, 0.2096], ["Si", 0.0, 0.25, 0.1677], ["Si", 0.25, 0.0, 0.1677], ["Si", 0.0, 0.75, 0.1677], ["Si", 0.25, 0.5, 0.1677], ["Si", 0.5, 0.25, 0.1677], ["Si", 0.75, 0.0, 0.1677], ["Si", 0.5, 0.75, 0.1677], ["Si", 0.75, 0.5, 0.1677], ["Si", 0.125, 0.125, 0.1258], ["Si", 0.375, 0.375, 0.1258], ["Si", 0.125, 0.625, 0.1258], ["Si", 0.375, 0.875, 0.1258], ["Si", 0.625, 0.125, 0.1258], ["Si", 0.875, 0.375, 0.1258], ["Si", 0.625, 0.625, 0.1258], ["Si", 0.875, 0.875, 0.1258], ["Si", 0.0038, 0.9979, 0.0846], ["Si", 0.2465, 0.2542, 0.0847], ["Si", 0.0018, 0.4985, 0.0825], ["Si", 0.2535, 0.7472, 0.0819], ["Si", 0.5009, 0.9988, 0.0832], ["Si", 0.7498, 0.2506, 0.0827], ["Si", 0.502, 0.4976, 0.0819], ["Si", 0.751, 0.7496, 0.0834], ["Si", 0.1249, 0.3741, 0.039], ["Si", 0.3738, 0.1306, 0.0447], ["Si", 0.1302, 0.8769, 0.0408], ["Si", 0.3752, 0.6199, 0.0378], ["Si", 0.6301, 0.3741, 0.0376], ["Si", 0.8806, 0.1253, 0.0434], ["Si", 0.6267, 0.8754, 0.0401], ["Si", 0.8773, 0.6233, 0.0409], ["Si", 0.0146, 0.2299, 0.9982], ["Si", 0.2295, 0.0343, 0.0026], ["Si", 0.985, 0.7689, 0.0012], ["Si", 0.2725, 0.4696, 0.9953], ["Si", 0.4788, 0.2628, 0.9999], ["Si", 0.7827, 0.9791, 0.0025], ["Si", 0.5265, 0.7256, 0.9992], ["Si", 0.7387, 0.5222, 0.9959], ["Ga", 0.4967, 0.0511, 0.8568], ["O", 0.2444, 0.324, 0.64], ["O", 0.2497, 0.9629, 0.7511], ["Ga", 0.2846, 0.0042, 0.6957], ["Ga", 0.1592, 0.6076, 0.5913], ["O", 0.3704, 0.372, 0.4347], ["Al", 0.4084, 0.53, 0.8421], ["Al", 0.4012, 0.2733, 0.7366], ["O", 0.3163, 0.019, 0.5184], ["Al", 0.6639, 0.241, 0.593], ["O", 0.4516, 0.7423, 0.5141], ["Ga", 0.5291, 0.1101, 0.6855], ["O", 0.7319, 0.2253, 0.8055], ["O", 0.7486, 0.6295, 0.6103], ["Al", 0.5061, 0.802, 0.7029], ["Ga", 0.7185, 0.492, 0.5755], ["O", 0.8713, 0.8767, 0.4327], ["O", 0.2742, 0.7957, 0.8107], ["Ga", 0.3853, 0.8809, 0.49], ["O", 0.4186, 0.8989, 0.8816], ["O", 0.2199, 0.2118, 0.4706], ["O", 0.7255, 0.2688, 0.9045], ["O", 0.1203, 0.3896, 0.7278], ["Ga", 0.043, 0.7806, 0.9058], ["O", 0.151, 0.6639, 0.7292], ["Ga", 0.1942, 0.1665, 0.6233], ["O", 0.3631, 0.159, 0.6995], ["O", 0.8799, 0.8707, 0.9905], ["Ga", 0.0069, 0.6159, 0.6971], ["Ga", 0.1684, 0.4971, 0.8988], ["Ga", 0.8663, 0.3697, 0.9192], ["O", 0.5212, 0.1885, 0.9589], ["O", 0.9817, 0.4935, 0.4715], ["O", 0.7951, 0.4878, 0.9514], ["Ga", 0.3489, 0.2659, 0.8444], ["Ga", 0.8995, 0.171, 0.812], ["O", 0.9067, 0.1031, 0.8617], ["O", 0.018, 0.7536, 0.5133], ["Ga", 0.7632, 0.6754, 0.7106], ["O", 0.9859, 0.8916, 0.6112], ["O", 0.7339, 0.367, 0.6227], ["O", 0.9538, 0.2779, 0.9562], ["Ga", 0.6615, 0.3171, 0.8522], ["Ga", 0.1055, 0.3276, 0.5526], ["Ga", 0.9515, 0.4011, 0.7464], ["Ga", 0.3189, 0.8736, 0.6106], ["O", 0.9083, 0.8384, 0.8775], ["O", 0.1453, 0.0739, 0.6686], ["O", 0.2675, 0.2733, 0.5614], ["O", 0.9632, 0.4563, 0.6688], ["O", 0.7504, 0.8594, 0.6083], ["O", 0.7018, 0.3312, 0.5479], ["O", 0.2469, 0.8499, 0.6635], ["Ga", 0.9823, 0.593, 0.5201], ["O", 0.8652, 0.0243, 0.6722], ["O", 0.0517, 0.2177, 0.5977], ["O", 0.0155, 0.4312, 0.8864], ["O", 0.8493, 0.6222, 0.8252], ["Ga", 0.0809, 0.9402, 0.7648], ["Ga", 0.5163, 0.7626, 0.903], ["O", 0.3785, 0.3664, 0.9849], ["Al", 0.8794, 0.7437, 0.6171], ["Ga", 0.5902, 0.6471, 0.4943], ["Ga", 0.1316, 0.4101, 0.6701], ["O", 0.8935, 0.7161, 0.6718], ["O", 0.7751, 0.8132, 0.7466], ["O", 0.3034, 0.418, 0.8657], ["Ga", 0.9541, 0.4751, 0.8342], ["O", 0.0634, 0.015, 0.5411], ["Ga", 0.16, 0.0668, 0.4935], ["O", 0.5137, 0.8131, 0.7567], ["O", 0.1402, 0.6574, 0.8764], ["O", 0.6996, 0.0429, 0.7395], ["O", 0.836, 0.5144, 0.5332], ["Ga", 0.4346, 0.6523, 0.563], ["Ga", 0.7082, 0.2148, 0.7499], ["Ga", 0.7608, 0.0169, 0.6279], ["O", 0.7595, 0.9035, 0.8201], ["O", 0.5662, 0.4792, 0.8413], ["O", 0.7587, 0.0368, 0.9572], ["O", 0.2176, 0.5109, 0.9511], ["O", 0.4907, 0.4473, 0.6359], ["O", 0.6302, 0.132, 0.4319], ["Ga", 0.2555, 0.691, 0.6854], ["O", 0.0357, 0.7217, 0.9569], ["Ga", 0.3805, 0.894, 0.7828], ["Ga", 0.3778, 0.3788, 0.6012], ["O", 0.8224, 0.3088, 0.7201], ["O", 0.467, 0.7756, 0.6039], ["Ga", 0.6479, 0.9135, 0.7771], ["O", 0.3139, 0.0468, 0.6043], ["Ga", 0.7886, 0.4132, 0.6733], ["O", 0.2615, 0.8311, 0.4572], ["O", 0.1317, 0.6339, 0.4322], ["O", 0.0377, 0.8032, 0.7962], ["Ga", 0.161, 0.6746, 0.7897], ["Ga", 0.3742, 0.1373, 0.557], ["Ga", 0.0234, 0.9569, 0.6616], ["O", 0.9977, 0.671, 0.5895], ["O", 0.6414, 0.7673, 0.6782], ["O", 0.0992, 0.4932, 0.5514], ["O", 0.4575, 0.9504, 0.6873], ["O", 0.3253, 0.5626, 0.7957], ["O", 0.1729, 0.8864, 0.8919], ["O", 0.3778, 0.4261, 0.7217], ["O", 0.5592, 0.2402, 0.7259], ["O", 0.2199, 0.7775, 0.5769], ["O", 0.3228, 0.5397, 0.5811], ["Ga", 0.7051, 0.5803, 0.8562], ["Ga", 0.0602, 0.8404, 0.5588], ["O", 0.3209, 0.2873, 0.7859], ["O", 0.6289, 0.1226, 0.6401], ["Ga", 0.853, 0.9623, 0.7269], ["O", 0.322, 0.1113, 0.8669], ["O", 0.5146, 0.2279, 0.8494], ["O", 0.9508, 0.0561, 0.7701], ["O", 0.792, 0.1203, 0.5835], ["O", 0.5356, 0.5248, 0.4624], ["O", 0.0477, 0.031, 0.4557], ["Ga", 0.2387, 0.4395, 0.769], ["O", 0.787, 0.3058, 0.4585], ["O", 0.5075, 0.9538, 0.4629], ["O", 0.6404, 0.0281, 0.887], ["O", 0.6304, 0.6233, 0.9865], ["O", 0.4759, 0.7794, 0.9558], ["Ga", 0.8849, 0.7852, 0.8216], ["O", 0.8949, 0.565, 0.7376], ["O", 0.0151, 0.8931, 0.7146], ["O", 0.3062, 0.996, 0.9618], ["O", 0.4924, 0.2391, 0.5817], ["O", 0.5867, 0.5831, 0.5491], ["O", 0.9683, 0.2615, 0.5248], ["O", 0.6706, 0.5249, 0.6982], ["O", 0.0917, 0.5213, 0.7993], ["O", 0.1661, 0.5805, 0.6524], ["O", 0.4007, 0.6568, 0.8758], ["Ga", 0.6569, 0.141, 0.9323], ["Ga", 0.2758, 0.7697, 0.8672], ["Ga", 0.2895, 0.9978, 0.9082], ["Ga", 0.8007, 0.9781, 0.872], ["Ga", 0.4949, 0.5046, 0.6877], ["O", 0.7948, 0.4332, 0.8613], ["O", 0.503, 0.9955, 0.8029], ["O", 0.1216, 0.1281, 0.9862], ["O", 0.4199, 0.6669, 0.6924], ["Ga", 0.8287, 0.3576, 0.5088], ["O", 0.7102, 0.7267, 0.4672], ["Ga", 0.9486, 0.1282, 0.5617], ["O", 0.9568, 0.33, 0.7987], ["O", 0.659, 0.7206, 0.8798], ["Ga", 0.629, 0.7466, 0.6213]]}, "definitions": "The barrier for holes is the channel's valence edge less the insulator's, and that for electrons is the insulator's conduction edge less the channel's. By our own rule, the glass's valence edge passes over one filled level for every 20 anions, which in oxides usually puts it 0.2 to 0.7 eV under the highest, and with nitrogen can put it further. Its conduction edge passes over up to as many empty levels that are spread over fewer than ten atoms.", "notes_on_the_results": {"why_null": "Most of this design's stacks have no gap, so charge can cross their interfaces and pin the line-up. The mean barriers are left null, as are those of each stack with no gap."}, "run_times": ["r²SCAN and HSE06 on the channel's crystal in our DFT code (8 atoms): 26 s on 16 vCPUs (Intel Xeon).", "melt, quench and vibrations of the glass with PET-MAD, 6 runs (125 atoms): 2,692 to 2,818 s each on 4 vCPUs (AMD EPYC).", "r²SCAN relaxation of the glass in our DFT code, 6 runs (125 atoms): 127 to 565 s each on 16 vCPUs (AMD EPYC, Intel Xeon).", "levels of the glass in our DFT code, once with HSE06 and twice with dielectric-dependent PBE0, 6 runs (125 atoms): 370 to 1,237 s each on 16 vCPUs (AMD EPYC, Intel Xeon).", "melt and quench of the insulator on the channel with PET-MAD, 10 runs (239 atoms): 941 to 1,585 s each on 16 vCPUs (AMD EPYC).", "r²SCAN relaxation of the stack in our DFT code, 10 runs (239 atoms): 124 to 286 s each on 16 vCPUs (AMD EPYC, Intel Xeon)."]}